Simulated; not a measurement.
{"formula": "CrP2O7", "space_group": "P2_1/c", "property": "electric field gradients and quadrupole couplings", "method": {"name": "r²SCAN+U (U = 1 eV on Cr)", "program": "dft", "known_error": "In our tests on 74 crystals, none a known magnet or with a U, 83 quadrupole couplings lay typically 10% from the measured ones, but small ones can be far off, and in four salts with nearly degenerate d orbitals Fe's Mössbauer splittings were mostly 1.6 to 3 times too large."}, "notes": ["The gradients are for atoms at rest. Vzz is the tensor's principal value of largest size. A coupling is the size of eQVzz/h, for the isotope's tabulated quadrupole moment Q (Stone, IAEA, INDC(NDS)-0833, 2021). A site's number counts its element's sites in the structure's order.", "The gradients are those of the magnetic state, whose order, uneven filling of the orbitals or slight distortion can give a site a gradient or an asymmetry that the structure's symmetry forbids. Where it makes a site's atoms differ, the largest is given. An NQR line leaves out the hyperfine field of that order, which would split it.", "The remaining notes are on the crystal's structure and ground state.", "r²SCAN+U can choose the wrong magnetic order, or give one to a crystal that really has none."], "caution": "The crystal's structure or ground state is in some doubt; see the notes after the results.", "structure": {"cell": {"a": 7.091, "b": 7.97, "c": 9.205, "beta": 110.29}, "sites": [["Cr", "4e", 0.2242, 0.0078, 0.2529], ["P", "4e", 0.1756, 0.7005, 0.4484], ["P", "4e", 0.4234, 0.2375, 0.5564], ["O", "4e", 0.0389, 0.5791, 0.3295], ["O", "4e", 0.1402, 0.6182, 0.8991], ["O", "4e", 0.1687, 0.676, 0.6103], ["O", "4e", 0.2908, 0.1464, 0.1054], ["O", "4e", 0.3091, 0.1845, 0.3894], ["O", "4e", 0.3936, 0.6498, 0.4504], ["O", "4e", 0.4907, 0.5884, 0.8382]], "relaxed_in": "r²SCAN+U (U = 1 eV on Cr)", "starting_structure": "a calculated one from the Materials Project"}, "values": {"sites": {"Cr": {"Vzz_1e21_V_per_m2": -7.26, "asymmetry": 0.09, "isotope": "53Cr", "quadrupole_coupling_size_MHz": 26.3, "highest_NQR_line_MHz": 13.2}, "P1": {"Vzz_1e21_V_per_m2": 4.78, "asymmetry": 0.59}, "P2": {"Vzz_1e21_V_per_m2": 4.7, "asymmetry": 0.52}, "O1": {"Vzz_1e21_V_per_m2": 9.62, "asymmetry": 0.29, "Vzz_axis": "at 13° to its shortest bond (to P)", "isotope": "17O", "quadrupole_coupling_size_MHz": 5.95, "highest_NQR_line_MHz": 1.76}, "O2": {"Vzz_1e21_V_per_m2": 9.67, "asymmetry": 0.36, "Vzz_axis": "at 18° to its shortest bond (to P)", "isotope": "17O", "quadrupole_coupling_size_MHz": 5.99, "highest_NQR_line_MHz": 1.75}, "O3": {"Vzz_1e21_V_per_m2": 9.95, "asymmetry": 0.27, "Vzz_axis": "at 15° to its shortest bond (to P)", "isotope": "17O", "quadrupole_coupling_size_MHz": 6.16, "highest_NQR_line_MHz": 1.82}, "O4": {"Vzz_1e21_V_per_m2": 11.0, "asymmetry": 0.15, "Vzz_axis": "towards a neighbouring P", "isotope": "17O", "quadrupole_coupling_size_MHz": 6.84, "highest_NQR_line_MHz": 2.04}, "O5": {"Vzz_1e21_V_per_m2": 10.0, "asymmetry": 0.42, "Vzz_axis": "towards a neighbouring P", "isotope": "17O", "quadrupole_coupling_size_MHz": 6.2, "highest_NQR_line_MHz": 1.8}, "O6": {"Vzz_1e21_V_per_m2": 13.4, "asymmetry": 0.35, "Vzz_axis": "at 26° to its shortest bond (to P)", "isotope": "17O", "quadrupole_coupling_size_MHz": 8.27, "highest_NQR_line_MHz": 2.43}, "O7": {"Vzz_1e21_V_per_m2": 9.99, "asymmetry": 0.26, "Vzz_axis": "at 16° to its shortest bond (to P)", "isotope": "17O", "quadrupole_coupling_size_MHz": 6.18, "highest_NQR_line_MHz": 1.83}}}, "ground_state": {"method": "r²SCAN+U", "program": "dft", "energy_above_hull_meV_per_atom": 23, "magnetic_order": "ferromagnetic"}, "notes_on_the_results": {"notes": ["By Löwdin's projections, O4's p orbital along the axis of Vzz holds 1.53 electrons, and the two across it 1.78 each on average; O5's p orbital along the axis of Vzz holds 1.52 electrons, and the two across it 1.74 each on average; O6's p orbital along the axis of Vzz holds 1.48 electrons, and the two across it 1.80 each on average. These counts move charge from anions to cations, so they compare only between sites with like neighbours, and to about 0.03 electron. In our tests such counts followed large changes of a gradient, but not always those of about 10%.", "The remaining notes are on the crystal's structure and ground state.", "The electrons with a U may settle in several states, and this is the lowest that a search found in this cell.", "In our tests on oxides of tetravalent or pentavalent Cr, so narrow a gap in r²SCAN with a U was typically a quarter of HSE06's. So it may be several times too narrow, though the only one that we could set against measurement was too wide."]}, "run_times": {"this_property": ["r²SCAN+U single point with electric field gradients (40 atoms, 128 k-points, spin-polarised): 98 s on 16 vCPUs (AMD EPYC).", "r²SCAN+U single point (40 atoms, 128 k-points, spin-polarised): 1.9 min on 16 vCPUs (AMD EPYC).", "Together these used 57 vCPU-minutes."]}}